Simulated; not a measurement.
{"formula": "La2Fe5Si4", "space_group": "Fmmm", "property": "electric field gradients and quadrupole couplings", "method": {"name": "r²SCAN", "program": "dft", "known_error": "In our tests on 74 crystals, none a known magnet or with a U, 83 quadrupole couplings lay typically 10% from the measured ones, but small ones can be far off, and in four salts with nearly degenerate d orbitals Fe's Mössbauer splittings were mostly 1.6 to 3 times too large."}, "notes": ["The gradients are for atoms at rest. Vzz is the tensor's principal value of largest size. A coupling is the size of eQVzz/h, for the isotope's tabulated quadrupole moment Q (Stone, IAEA, INDC(NDS)-0833, 2021). A site's number counts its element's sites in the structure's order.", "The gradients are those of the magnetic state, whose order, uneven filling of the orbitals or slight distortion can give a site a gradient or an asymmetry that the structure's symmetry forbids. Where it makes a site's atoms differ, the largest is given. An NQR line leaves out the hyperfine field of that order, which would split it.", "The remaining notes are on the crystal's structure and ground state.", "r²SCAN puts the magnetic metals Cr, Fe and Co too low in energy beside many of their compounds, so one that has been made can seem unstable, most of all where that element is among its competing phases.", "r²SCAN can give a metal moments that are too large, or that the real one lacks, and can choose the wrong order."], "caution": "Some of these results are doubtful; see the notes after them.", "values": {"sites": {"La": {"Vzz_1e21_V_per_m2": 10.2, "asymmetry": 0.41, "Vzz_axis": "along c", "isotope": "139La", "quadrupole_coupling_size_MHz": 50.8, "highest_NQR_line_MHz": 10.7}, "Fe1": {"Vzz_1e21_V_per_m2": 4.9, "asymmetry": 0.58}, "Fe2": {"Vzz_1e21_V_per_m2": -3.4, "asymmetry": 0.51}, "Fe3": {"Vzz_1e21_V_per_m2": 0.59, "asymmetry": 0.75}, "Si": {"Vzz_1e21_V_per_m2": 4.05, "asymmetry": 0.62}}}, "structure": {"cell": {"a": 5.598, "b": 9.743, "c": 13.489}, "sites": [["La", "8i", 0, 0, 0.3632], ["Fe", "4a", 0, 0, 0], ["Fe", "8e", 0.25, 0.25, 0], ["Fe", "8f", 0.25, 0.25, 0.25], ["Si", "16m", 0, 0.1504, 0.1325]], "relaxed_in": "r²SCAN", "starting_structure": "a guess, made by putting other elements into a known structure and scaling its cell"}, "ground_state": {"method": "r²SCAN", "program": "dft", "energy_above_hull_meV_per_atom": 127, "magnetic_order": "ferrimagnetic"}, "notes_on_the_results": {"notes": ["At Fe1, Fe2, Fe3 and Si, a coarser mesh of k-points may change the gradient by up to a quarter, or by 0.04 × 10²¹ V/m² where it is small."]}, "run_times": {"this_property": ["r²SCAN single point with electric field gradients, 2 runs (11 atoms, spin-polarised): 37 s (500 k-points) and 56 s (1,152 k-points) on 16 vCPUs (AMD EPYC)."]}}